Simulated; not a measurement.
{"formula": "VBO3", "space_group": "R-3c", "property": "a magnetic insulator's quasiparticle gap, and each spin's band edges", "method": {"name": "spin-polarised G₀W₀, starting from the crystal as relaxed in r²SCAN+U (U = 1 eV on V)", "program": "VASP 6.6.1; our DFT code", "settings": {"start": "HSE06"}, "as_run": ["G₀W₀ from HSE06, by VASP, on its structure and magnetic order from r²SCAN+U, with the screening's full dependence on frequency and without spin–orbit coupling or phonons. The d orbitals of V are filled as in the ground state, but neither HSE06 nor G₀W₀ has a U.", "The shifts are those of like states in self-consistent r²SCAN+U, at the edges' k-points and others near them in energy. That run has a U of 4 eV, starts from the collinear filling of the d orbitals, and tries no other."], "by_quantity": ["band gap, least direct gap: G₀W₀ from HSE06", "band gap: G₀W₀ from HSE06 with spin–orbit coupling"], "spin_orbit_shift_from": {"band gap": "r²SCAN+U"}, "in_general": "One step of many-body perturbation theory corrects each spin's band edges, in the ground state's magnetic order. Multiplets and phonons are left out, as is spin–orbit coupling unless named. Against 15 magnets' measured, mostly optical gaps, G₀W₀ from r²SCAN missed by 0.35 eV on average. From HSE06 it was near for Mn²⁺, and otherwise 0.8–1.8 eV too wide. In one more, nearly gapless in r²SCAN, both were far too narrow. VASP calculates every self-energy. Our own scripts extrapolate its results in mesh and basis, carry the basis's effect from state to state by a fit, interpolate between k-points, and add spin–orbit shifts from r²SCAN+U, or else PBEsol+U.", "caveats": ["In tests on several magnets, a second GW code with other pseudopotentials gave gaps up to 0.6 eV wider or narrower, which the stated numerical error doesn't cover."]}, "notes": ["G₀W₀ from HSE06, by VASP, on its structure and magnetic order from r²SCAN+U, with the screening's full dependence on frequency and without spin–orbit coupling or phonons. The d orbitals of V are filled as in the ground state, but neither HSE06 nor G₀W₀ has a U."], "values": {"band_gap_by_G₀W₀_from_HSE06_in_eV": 3.59, "least_direct_gap_within_one_spin_by_G₀W₀_from_HSE06_in_eV": 3.66, "splitting_of_the_conduction_edge_between_the_spins_by_G₀W₀_from_HSE06_in_eV": 1.25, "splitting_of_the_valence_edge_between_the_spins_by_G₀W₀_from_HSE06_in_eV": 2.12, "edges_in_opposite_spins_by_G₀W₀_from_HSE06": false, "band_gap_of_the_HSE06_run_from_which_G₀W₀_starts_in_eV": 2.83, "margin_from_the_conduction_edge_up_to_the_lowest_empty_d_level_by_G₀W₀_from_HSE06_in_eV": 0, "band_gap_by_G₀W₀_from_HSE06_with_spin–orbit_coupling_in_eV": 3.6, "splitting_of_the_conduction_edge_between_the_spins_by_G₀W₀_from_HSE06_with_spin–orbit_coupling_in_eV": 1.24, "margin_from_the_conduction_edge_up_to_the_lowest_empty_d_level_by_G₀W₀_from_HSE06_with_spin–orbit_coupling_in_eV": 0}, "structure": {"cell": {"a": 4.628, "c": 14.55}, "sites": [["V", "6b", 0, 0, 0], ["B", "6a", 0, 0, 0.25], ["O", "18e", 0.2976, 0, 0.25]], "relaxed_in": "r²SCAN+U (U = 1 eV on V)", "starting_structure": "a measured one from the Crystallography Open Database"}, "notes_on_the_results": {"notes": ["Band gap by G₀W₀: 3.59 eV, indirect, from a point near k = (0, 0.28, 0.75) to Γ. Both edges belong to the majority spin. The least direct gap within one spin is 3.66 eV, at Γ. Here k is in the reciprocal axes of the conventional cell.", "The valence top of the majority spin lies 2.12 eV above the other spin's, and the conduction bottom of the majority spin lies 1.25 eV below the other spin's. In r²SCAN+U the two bottoms lie 1.52 eV apart, and in HSE06 they lie 1.27 eV apart.", "By their charge within the atoms' spheres, at the nearest k-points that were calculated, the states at the top are 70% V d and 18% O p, and those at the bottom 82% V d. Those at the other spin's bottom are 82% V d. In these runs HSE06's own gap is 2.83 eV. The electrons' permittivity ε∞, in the RPA on HSE06's orbitals, is 3.6 on the finest mesh. The quasiparticles' weights Z are 0.76 at the top and 0.75 at the bottom.", "Convergence: meshes of 8 and 16 k-points, with the screening and the empty bands cut off at 100 eV, put the two edge states 3.56 eV apart. Extrapolating the mesh changes that by −0.01 eV, and extrapolating the basis by +0.05 eV. These steps are numerical, and only their sum is G₀W₀'s gap. The basis's effect was found by G₀W₀ from r²SCAN+U on a coarse mesh, with cutoffs of up to 400 eV, and carried to these states by a fit on their orbitals. The gap's numerical error is about ±0.13 eV, mostly from the basis. The error of the conduction bottoms' distance is about ±0.13 eV.", "With spin–orbit coupling and the spins along c, the gap is 3.60 eV and the two spins' conduction bottoms lie 1.24 eV apart. The shifts are those of like states in self-consistent r²SCAN+U, at the edges' k-points and others near them in energy. That run has a U of 4 eV, starts from the collinear filling of the d orbitals, and tries no other."], "on_the_method": {"caveats": ["The gap's numerical error is about ±0.13 eV, mostly from the basis.", "The error of the conduction bottoms' distance is about ±0.13 eV."], "uncertainty_of_the_calculation": {"band gap": "0.13 eV"}}}, "run_times": {"this_calculation": ["Our DFT code, r²SCAN+U single point with band energies (10 atoms, 8×8×8 k-mesh, bands at 2 k-points, spin-polarised): 8 s on 4 vCPUs (AMD EPYC)."]}}